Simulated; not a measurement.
{"formula": "Ni12GeSb3", "space_group": "P4/mmm", "property": "optical response and colour of a metal", "method": {"name": "r²SCAN", "program": "dft", "known_error": "In our tests on 21 metals, its reflectance near 633 nm missed the measured one by 4 percentage points in the median, but by 19 to 28 in copper, TiN and AuAl₂, and in an earlier test by 38 in VN."}, "notes": ["The spectrum is that of independent particles, without local fields or spin–orbit coupling. The free electrons' damping isn't calculated, but taken as 0.1 eV. The transitions between bands are smeared by 0.1 eV, and their lifetimes, which would smooth peaks and dips, are left out.", "A reflectance is a flat surface's at normal incidence, and the colour is that of its mirror reflection in daylight. They and ε are means over polarisations. The film is free-standing and has that mean ε, and the sunlight is AM1.5G. The sphere is far smaller than the wavelength, and a value for a range is a mean over photon energy.", "The lowest plasmon is taken as the first energy at which ε₁ rises through zero with an ε₂ under 2, or under 5 if that zero is sharp. The strongest peak of energy loss can lie far higher. Over 8 eV ε₁ often grazes zero, so the plasmon can be many eV wide, and another zero could have counted. Its energy hasn't been tested against measurement."], "values": {"unscreened_plasma_energy_of_free_electrons_eV": 3.25, "least_unscreened_plasma_energy_over_polarisations_eV": 2.88, "polarisation_of_plasmon_and_onset": "across c", "lowest_plasmon_eV": 17.26, "interband_onset_eV": null, "reflectance_percent": {"450 nm": 48, "550 nm": 60, "633 nm": 66, "650 nm": 67}, "permittivity_at_633_nm": {"ε1": -11, "ε2": 21}, "interband_ε2": {"0.5 eV": 27, "0.75 eV": 22, "1 eV": 46, "1.25 eV": 53, "1.5 eV": 46, "2 eV": 20, "3 eV": 9.1, "5 eV": 8.6}, "plasmonic_quality_−ε1/ε2_at_633_nm": 0.53, "colour_CIELAB": {"L*": 82, "a*": 1, "b*": 11, "C*": 11}, "sunlight_absorbed_by_an_opaque_piece_percent": 39, "daylight_through_a_10_nm_film_percent": 26, "width_of_hyperbolic_range_eV": 0.0, "absorption_of_a_small_sphere_in_water_um2_per_um3": {"400 to 700 nm": 20, "700 to 1350 nm": 3.0}, "mean_interband_ε2_from_800_to_2500_nm": 39}, "structure": {"cell": {"a": 3.659, "c": 14.565}, "sites": [["Ni", "1a", 0, 0, 0], ["Ni", "1b", 0, 0, 0.5], ["Ni", "2g", 0, 0, 0.2448], ["Ni", "4i", 0, 0.5, 0.1164], ["Ni", "4i", 0, 0.5, 0.3724], ["Ge", "1c", 0.5, 0.5, 0], ["Sb", "1d", 0.5, 0.5, 0.5], ["Sb", "2h", 0.5, 0.5, 0.2441]], "relaxed_in": "r²SCAN", "starting_structure": "a calculated one from the Alexandria database"}, "ground_state": {"method": "r²SCAN", "program": "dft", "energy_above_hull_meV_per_atom": 35, "magnetic_order": "none"}, "notes_on_the_results": {"notes": ["The free electrons' plasma energy is 3.25 eV (3.4 across c and 2.9 along c). The plasmon is given for light polarised across c, where the crystal conducts best. That polarisation's ε₁ first rises through zero at 0.62 eV, but with an ε₂ of 29 that is too damped to count as a plasmon. The lowest zero that is sharp, or has little loss, is the plasmon at 17.26 eV.", "Up to 8 eV, the mean ε₂ of the transitions between bands has local peaks of 53 at 1.2 eV and 12 at 3.9 eV. For light polarised across c, the ε₂ of the transitions between bands is already over 1 at 0.3 eV, the lowest energy that is looked at, so no onset is given. A clear window, in which it stays under 1 just above the plasmon, is looked for only where the plasmon lies under 5 eV.", "Between 0.5 and 5 eV, a small sphere of it in water absorbs with its most prominent peak at 3.12 eV, where its cross-section for each volume is 33 μm² per μm³ and ε is −0.12 + 8.7i. By 5 eV that cross-section has risen further, to 46. The sphere's plasmon needs ε₁ near −3.5 and a small ε₂.", "From 5.68 eV to 5.82 eV, ε₁ is negative for one polarisation and positive for another. But to count as hyperbolic it has to be larger in size than ε₂ in both, and no such range is 0.05 eV wide. Within that stretch it comes nearest at 5.75 eV, where ε is 0.14 + 9.3i across c and −0.13 + 8.8i along c."]}, "run_times": {"this_property": ["r²SCAN single point with independent-particle optics (16 atoms, 288 k-points, 265 bands, k·p interpolation between the k-points): 3.3 min on 4 vCPUs (AMD EPYC)."]}}